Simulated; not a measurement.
{"formula": "Cs2PS5", "space_group": "P-1", "property": "refractive index and optical absorption", "method": {"name": "r²SCAN+rVV10 by independent particles, moved to HSE06's gap, without excitons, local fields, phonons or spin–orbit coupling", "program": "dft", "known_error": "In our tests on 54 crystals with direct gaps over 1.2 eV, it missed the refractive index measured below the gap by 3% on average, while Abbe numbers were about a quarter too high, and absorption near the edge was often only half the measured."}, "notes": ["Local fields, which are strong in a molecule or a molecular ion, would lower the index most along its bonds, and can halve the birefringence.", "The onsets share the error of HSE06's gap. In our tests on 150 semiconductors to which it gave 1 to 4 eV, HSE06 missed the measured gap by 0.3 eV on average, and was up to about 1 eV too narrow in ionic ones.", "Coordinates of k are in the reciprocal axes of the conventional cell.", "The remaining notes are on the crystal's structure and ground state.", "The gap in r²SCAN+rVV10 is typically 20 to 30% too narrow, by our tests."], "values": {"refractive_index_at_long_wavelengths": 2.03, "electronic_permittivity": 4.11, "refractive_index_at_589_nm": 2.11, "refractive_index_at_589_nm_by_polarisation": {"at 46° from b": 2.0, "at 38° from a": 2.06, "at 17° from c": 2.25}, "birefringence_at_long_wavelengths": 0.211, "birefringence_at_589_nm": 0.251, "abbe_number": 17, "onset_of_direct_absorption_at_1_per_μm_eV": 3.28, "onset_above_band_gap_eV": 0.04, "onset_of_direct_absorption_at_10_per_μm_eV": 4.16, "direct_absorption_at_589_nm_per_μm": 0, "efficiency_of_an_ideal_solar_cell_0.5_μm_thick_by_direct_absorption_percent": 2.3}, "structure": {"cell": {"a": 7.073, "b": 7.157, "c": 9.692, "alpha": 87.45, "beta": 87.64, "gamma": 86.48}, "sites": [["Cs", "2i", 0.1903, 0.3472, 0.3553], ["Cs", "2i", 0.2268, 0.7812, 0.9717], ["P", "2i", 0.2529, 0.2857, 0.7755], ["S", "2i", 0.0292, 0.1664, 0.7042], ["S", "2i", 0.2669, 0.28, 0.984], ["S", "2i", 0.311, 0.5269, 0.6751], ["S", "2i", 0.4152, 0.8966, 0.4575], ["S", "2i", 0.4947, 0.908, 0.2554]], "relaxed_in": "r²SCAN+rVV10", "starting_structure": "a guess, made by putting other elements into another crystal's structure, and relaxing or resizing it with learned potentials"}, "ground_state": {"method": "r²SCAN+rVV10", "program": "dft", "energy_above_hull_meV_per_atom": 0, "magnetic_order": "none"}, "notes_on_the_results": {"notes": ["Every transition is moved up by 0.79 eV, which makes the least direct gap 3.26 eV, as in HSE06. The band gap in HSE06 is 3.24 eV, and without phonons nothing is absorbed between the two.", "The transition across r²SCAN+rVV10's least direct gap, at the zone-boundary point k = (0, 0, 0.5), is weak: its Kane energy 2|p|²/m is 0.17 eV, as a mean over polarisations. The first transition at that point whose mean Kane energy is 1 eV or more lies 1.70 eV higher.", "Some polarisation reaches 1 per μm at 3.26 eV, and at 3.45 eV all of them do, a spread of 0.18 eV. The first polarisation lies at 44° from c and the last at 31° from a, 39° apart.", "Up to 10 eV, the mean ε₂, smoothed by 0.1 eV, has peaks of 4.2 at 5.3 eV, 5.2 at 7.4 eV, 5.1 at 8.4 eV and 5.9 at 9.2 eV."]}, "run_times": {"this_property": ["HSE06 single point with band energies (16 atoms, 24 k-points, bands at 5 k-points): 15 s on 32 vCPUs (Intel Xeon).", "r²SCAN+rVV10 single point with independent-particle optics (16 atoms, 36 k-points, 18-point k-mesh for the optics, 139 bands, k·p interpolation between the k-points): 20 s on 16 vCPUs (Intel Xeon).", "r²SCAN+rVV10 single point with independent-particle optics (16 atoms, 36 k-points, 1 k-point for the optics, 31 empty bands): 16 s on 16 vCPUs (Intel Xeon).", "Together these used 18 vCPU-minutes."]}}